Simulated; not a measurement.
{"formula": "Zr3PbO", "space_group": "Cmcm", "property": "surface energy and work function", "of": {"face": "(0 0 1)", "terminations": ["Zr, with O at 0.35 Å beneath it as cut", "ZrPb, with Zr at 1.91 Å beneath it as cut"]}, "method": {"name": "r²SCAN on a slab", "program": "dft", "known_error": "In our r²SCAN tests, work functions were 0.2 eV too low on average and up to 0.7 (37 faces of 16 crystals), and five elements' mean surface energies within 21% of measurement; compounds' are untested."}, "notes": ["The surface stress is rough: in our test on one face of a metal, it went from 0.8 to 1.9 N/m with the mesh and the thickness.", "The cut breaks 19.4 Zr–Zr (3.25 to 3.31 Å), 14.5 Zr–Pb (2.98 to 2.99 Å) and 4.8 Zr–O (2.31 Å) bonds per nm², for the two new faces together.", "The slab's two sides differ, so its energy and stress are their means, and any pair of numbers is in the order of the terminations.", "The slab is bare and stoichiometric. A learned potential (PET-OMat) chose its cut and starting positions, from which r²SCAN relaxed it, with its middle held. A reconstruction may have been missed, and no other thickness was tried.", "The values leave out spin–orbit coupling."], "structure": {"cell": {"a": 3.583, "b": 11.523, "c": 9.04}, "sites": [["Zr", "4c", 0, 0.0422, 0.25], ["Zr", "8f", 0, 0.3748, 0.0385], ["Pb", "4c", 0, 0.7514, 0.25], ["O", "4a", 0, 0, 0]], "relaxed_in": "r²SCAN", "starting_structure": "a calculated one from the Open Quantum Materials Database", "slab": {"atoms": 20, "thickness_A": 18.1, "surface_cell": {"a": 3.58, "b": 6.03, "gamma": 72.7}}}, "values": {"mean_surface_energy_J_per_m2": 1.48, "work_function_eV": [3.29, 3.86], "mean_tensile_surface_stress_averaged_over_directions_N_per_m": 3.3, "outer_atoms_move_out_from_slab_middle_A": [{"Zr": -0.12}, {"Zr": -0.26, "Pb": 0.31}]}, "ground_state": {"method": "r²SCAN", "program": "dft", "energy_above_hull_meV_per_atom": 120, "magnetic_order": "none"}, "run_times": {"this_property": ["The learned potential PET-OMat, first guess at the structure, which DFT may not use (10 atoms): 6 s on 4 vCPUs (AMD EPYC).", "The learned potential PET-OMat, screening and relaxations of candidate slabs, 3 runs (at most 112 atoms): from 38 s (1 face) to 3.5 min (14 faces) on 16 vCPUs (AMD EPYC), summing to 4.8 min.", "r²SCAN relaxation in a fixed cell, 4 runs (cell with vacuum): from 36 s (30 atoms, 44 k-points, 6 steps) to 84 s (20 atoms, 66 k-points, 5 steps) on 16 vCPUs (Intel Xeon), summing to 4.0 min.", "r²SCAN single point, 5 runs: from 27 s (10 atoms, 1,152 k-points) to 2.1 min (30 atoms, 96 k-points, cell with vacuum) on 16 vCPUs (Intel Xeon), summing to 5.7 min.", "r²SCAN single point, 2 runs (10 atoms): 39 s (1,152 k-points) and 96 s (1,050 k-points) on 4 vCPUs.", "Together these used 4.0 vCPU-hours.", "These runs were for 4 cuts of its faces together."]}}